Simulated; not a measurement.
{"formula": "BaAg2SnSe3S", "space_group": "P1", "property": "Raman spectrum", "method": {"name": "harmonic modes at Γ, from force constants by displacements in r²SCAN+rVV10, and Born charges and Raman tensors by perturbation theory in r²SCAN, with Placzek's formula for a powder's areas at 532 nm and 300 K, off resonance", "program": "The DFT code, with our own scripts for the modes, their symmetries and their areas", "known_error": "In our tests on 40 insulators, half of 110 measured Raman lines were met within 1.4%, and nine in ten within 7%; the line of largest area was the one that is measured strongest in 8 of 10 crystals (whose spectra we took from memory), and no efficiency was set against a measured one."}, "notes": ["Strongest means of largest area. Widths aren't calculated, and a narrow line may stand taller.", "Only a few kinds of bond are examined in naming a mode's motion, so it may also stretch others.", "Stability away from Γ wasn't calculated.", "The values leave out spin–orbit coupling.", "The remaining notes are on the crystal's structure and ground state.", "r²SCAN+rVV10 puts Cu's and Ag's filled d levels too high, so such a compound's gap is typically 0.6 to 1.1 eV too narrow, and can close."], "caution": "Some of these results are doubtful; see the notes after them.", "values": {"lines_allowed_by_symmetry": 21, "strongest_line_cm-1": 208, "strongest_line_percent_of_area": 39, "strongest_line_efficiency_1e-9_per_cm_per_sr": 6000, "total_efficiency_1e-9_per_cm_per_sr": 15000, "lines": [{"frequency_cm-1": 36, "symmetry": "A", "area_percent_of_strongest": null, "kinetic_energy_and_motion": "Ag 54%, Ba 26%, Se 18%"}, {"frequency_cm-1": 42, "symmetry": "A", "area_percent_of_strongest": null, "kinetic_energy_and_motion": "Ag 54%, Ba 21%, Se 20%"}, {"frequency_cm-1": 46, "symmetry": "A", "area_percent_of_strongest": null, "kinetic_energy_and_motion": "Ag 52%, Ba 24%, Se 15%"}, {"frequency_cm-1": 51, "symmetry": "A", "area_percent_of_strongest": 20, "kinetic_energy_and_motion": "Ag 56%, Se 21%"}, {"frequency_cm-1": 63, "symmetry": "A", "area_percent_of_strongest": 11, "kinetic_energy_and_motion": "Ag 56%, Ba 18%, Se 15%"}, {"frequency_cm-1": 65, "symmetry": "A", "area_percent_of_strongest": 9, "kinetic_energy_and_motion": "Ag 77%"}, {"frequency_cm-1": 74, "symmetry": "A", "area_percent_of_strongest": 11, "kinetic_energy_and_motion": "Ag 44%, Se 28%, Sn 20%"}, {"frequency_cm-1": 88, "symmetry": "A", "area_percent_of_strongest": 2, "kinetic_energy_and_motion": "Ba 42%, Sn 29%, Se 22%"}, {"frequency_cm-1": 101, "symmetry": "A", "area_percent_of_strongest": 9, "kinetic_energy_and_motion": "Sn 39%, Se 28%, Ag 16%"}, {"frequency_cm-1": 109, "symmetry": "A", "area_percent_of_strongest": 2, "kinetic_energy_and_motion": "Se 87%"}, {"frequency_cm-1": 110, "symmetry": "A", "area_percent_of_strongest": 3, "kinetic_energy_and_motion": "Se 65%, Ba 29%"}, {"frequency_cm-1": 122, "symmetry": "A", "area_percent_of_strongest": 1, "kinetic_energy_and_motion": "Se 55%, Ba 23%, S 17%"}, {"frequency_cm-1": 143, "symmetry": "A", "area_percent_of_strongest": 25, "kinetic_energy_and_motion": "Se 85%"}, {"frequency_cm-1": 149, "symmetry": "A", "area_percent_of_strongest": 4, "kinetic_energy_and_motion": "S 58%, Se 31%"}, {"frequency_cm-1": 158, "symmetry": "A", "area_percent_of_strongest": 10, "kinetic_energy_and_motion": "Se 55%, S 22%, Ag 20%"}, {"frequency_cm-1": 196, "symmetry": "A", "area_percent_of_strongest": 14, "kinetic_energy_and_motion": "Se 49%, Ag 46%"}, {"frequency_cm-1": 208, "symmetry": "A", "area_percent_of_strongest": 100, "kinetic_energy_and_motion": "Se 83%"}, {"frequency_cm-1": 229, "symmetry": "A", "area_percent_of_strongest": 2, "kinetic_energy_and_motion": "S 36%, Se 27%, Sn 27%; stretches Ag–S"}, {"frequency_cm-1": 237, "symmetry": "A", "area_percent_of_strongest": 4, "kinetic_energy_and_motion": "Se 59%, Sn 40%"}, {"frequency_cm-1": 247, "symmetry": "A", "area_percent_of_strongest": 9, "kinetic_energy_and_motion": "S 41%, Se 33%, Sn 15%; stretches Ag–S"}, {"frequency_cm-1": 337, "symmetry": "A", "area_percent_of_strongest": 22, "kinetic_energy_and_motion": "S 82%, Sn 17%; stretches Sn–S"}], "optical_modes_by_where_symmetry_allows_them": {"Raman and infrared": "21A"}, "mean_electronic_permittivity": 6.91}, "structure": {"cell": {"a": 6.548, "b": 6.554, "c": 6.588, "alpha": 114.93, "beta": 111.56, "gamma": 101.66}, "sites": [["Ag", "1a", 0, 0, 0], ["Ag", "1a", 0.3433, 0.345, 0.9649], ["Ba", "1a", 0.679, 0.1716, 0.4743], ["Sn", "1a", 0.172, 0.6846, 0.4747], ["Se", "1a", 0.2008, 0.7072, 0.8784], ["Se", "1a", 0.5437, 0.6413, 0.4636], ["Se", "1a", 0.8009, 0.3023, 0.0711], ["S", "1a", 0.156, 0.0539, 0.4882]], "relaxed_in": "r²SCAN+rVV10", "starting_structure": "a calculated one from the Open Quantum Materials Database"}, "ground_state": {"method": "r²SCAN+rVV10", "program": "dft", "energy_above_hull_meV_per_atom": 4, "magnetic_order": "none"}, "notes_on_the_results": {"notes": ["Its lines under 50 cm⁻¹ aren't counted among the strongest, in the shares or in the efficiencies. They lie close to the laser's own line, and their areas go nearly as the inverse square of an unsure frequency. As calculated, and in percent of the strongest line above 50 cm⁻¹, those areas are 12 at 36, 8 at 42 and 7 at 46 cm⁻¹.", "In the vibration at 208 cm⁻¹, with the largest move of an atom taken as 0.1 Å, the first-order changes of length include 0.00 to +0.03 Å for Ag–S (2.49 to 2.83 Å long, and changing most at 2.83), −0.12 to −0.09 Å for Sn–Se (2.53 to 2.54 Å long), −0.05 to +0.08 Å for Ag–Se (2.56 to 3.06 Å long, and changing most at 2.56), 0.00 to +0.02 Å for Ba–S (3.34 to 3.40 Å long, and changing most at 3.34) and −0.01 to +0.05 Å for Ba–Se (3.37 to 3.42 Å long, and changing most at 3.38).", "For the three strongest lines above 50 cm⁻¹, the sites with at least 15% of the kinetic energy are: Se3 (31%), Se1 (28%) and Se2 (23%) in the A line at 208 cm⁻¹; Se1 (38%) and Se3 (37%) in the A line at 143 cm⁻¹; S (82%) and Sn (17%) in the A line at 337 cm⁻¹. An element's sites are numbered in the structure's order.", "With a least direct gap of only 0.76 eV in r²SCAN+rVV10, the Raman strengths are rough, and in our test a gap of 1.2 eV gave ZnO the wrong strongest line. They grow fast as a gap narrows, so any error in the gap shows in them, and a laser of 2.33 eV that is near the real gap, or above it, gives other strengths, by resonance.", "Polar modes are given at their transverse frequencies, with only the Raman area that is scattered within about 15 cm⁻¹ of those. Their longitudinal and oblique waves scatter at other frequencies, up to 352 cm⁻¹, and are left out of the lines, the total and the shares."]}, "run_times": {"this_property": ["r²SCAN+rVV10 finite-difference Γ-point phonons with their ground state (8 atoms, 6×6×6 k-mesh): 6.7 min on 16 vCPUs (AMD EPYC).", "r²SCAN DFPT permittivity and Born charges with their ground state (8 atoms, 6×6×6 k-mesh, further k-points of its own for the field's response): 2.2 min on 16 vCPUs (AMD EPYC).", "r²SCAN DFPT Raman tensors and χ⁽²⁾ with their ground state (8 atoms, 4×4×4 k-mesh, 7×7×7 k-mesh for the density and further k-points of its own for the field's response): 24 min on 16 vCPUs (AMD EPYC).", "Together these used 8.8 vCPU-hours."]}}